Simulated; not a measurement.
{"formula": "Er2Al3Si2", "space_group": "C2/m", "property": "Bader charges", "method": {"name": "r²SCAN, with Bader's analysis of the density", "program": "our DFT code", "known_error": "In our tests on ten compounds of lanthanides with 4f in the core, our DFT code's charge on the lanthanide was 0.03 to 0.08 e higher than VASP's, and no other element's differed by more."}, "notes": ["Sites are numbered by element in the order of the structure's list, and are given only where an element's atoms differ by 0.05 e or more.", "A Bader charge is not an oxidation state: in a salt it's usually smaller, and in an alloy it also counts how the atoms share the space.", "Our own script averages the atoms' charges, and gives any maximum of the density on a bond between two like atoms of a non-metal or metalloid to those atoms.", "Electrons between the atoms, as in an electride, count as an atom's unless the density has a maximum there.", "The remaining notes are on the crystal's structure and ground state.", "Er is calculated as trivalent, with its 4f electrons held in the core, so their moment and levels are left out. Its PAW file is pslibrary's, regenerated with an added f projector that was set by agreement with VASP."], "values": {"mean_charges_e": {"Er": 1.38, "Al": 0.33, "Si": -1.88}, "charges_of_unlike_sites_e": {"Al1": 0.23, "Al2": 0.38}, "mean_basin_volumes_Å3": {"Er": 16.1, "Al": 15.9, "Si": 24.9}}, "structure": {"cell": {"a": 10.047, "b": 4.005, "c": 6.55, "beta": 100.7}, "sites": [["Er", "4i", 0.3805, 0, 0.6774], ["Al", "2a", 0, 0, 0], ["Al", "4i", 0.3058, 0, 0.1324], ["Si", "4i", 0.093, 0, 0.6401]], "relaxed_in": "r²SCAN", "starting_structure": "a measured one from the Crystallography Open Database"}, "ground_state": {"method": "r²SCAN", "program": "our DFT code", "energy_above_hull_meV_per_atom": 0, "magnetic_order_without_4f_moments": "none"}, "run_times": {"this_property": ["Our DFT code, r²SCAN single point with Bader charges (7 atoms, 768 k-points): 9 s on 16 vCPUs (AMD EPYC)."]}}